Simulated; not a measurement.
{"formula": "Mg2InPN4", "space_group": "Pmn2_1", "property": "point defect", "of": {"defect": "Pr on In's site"}, "method": {"name": "r²SCAN supercell at one k-point, searched from several starting structures in PBEsol, corrected for its size, and set against HSE06's band edges, with the 4f electrons of Pr held in the core, as many as Pr³⁺ has", "program": "VASP 6.6.1, with our DFT code for the band edges and the permittivity, and pydefect 0.10.1 for the correction", "known_error": "This sort of defect wasn't checked systematically, but donors' levels deeper than 0.1 eV were 0.4 eV from measured ones on average, and anion vacancies' 0.6 eV; any level at which the 4f shell of Pr gains or loses an electron is missing, and so is any charge that needs one, and localised holes were up to 0.8 eV too deep; formation energies were 0.5 eV off for Schottky and Frenkel pairs, nearly all in halides, and a like calculation of neutral oxygen vacancies was 0.8 eV off."}, "notes": ["Charges from +2 to −2 were calculated, in a supercell of 64 atoms whose images lie 10.0 Å apart. There, at one mean-value k-point, away from Γ, VASP relaxed 15 defect structures with PBEsol, and then, with r²SCAN, the best at each charge that the defect held. A relaxation stops, often at its first step in the second functional, once it is predicted to gain under 4 meV more in the first or 8 meV in the second, and that gain is counted. One that runs out of steps may have up to 50 meV left. The size correction (after Kumagai and Oba) uses a static permittivity of 7.8 to 9.9 by axis.", "The 4f electrons of Pr are held in the core, so any band edge, level or trapping that they would bring is left out.", "The remaining notes are on the crystal's structure and ground state.", "The gap in r²SCAN is typically 20 to 30% too narrow, by our tests."], "caution": "Some of these results are doubtful; see the notes after them.", "structure": {"cell": {"a": 6.433, "b": 5.662, "c": 5.23}, "sites": [["Mg", "4b", 0.2472, 0.169, 0], ["In", "2a", 0, 0.3522, 0.4981], ["P", "2a", 0, 0.676, 0.9925], ["N", "2a", 0, 0.3938, 0.0828], ["N", "2a", 0, 0.6898, 0.6775], ["N", "4b", 0.2078, 0.8188, 0.1046]], "relaxed_in": "r²SCAN", "starting_structure": "a calculated one from the Alexandria database"}, "values": {"host_band_gap_eV": 3.22, "stable_charges": [1, 0], "transition_levels": [{"charges": "+1/0", "above_valence_band_eV": 0.1, "below_conduction_band_eV": 3.12}], "formation_energy_with_fermi_level_at_valence_band_top_eV": {"+1": 0.38, "0": 0.48}, "formation_energy_with_fermi_level_in_mid_gap_eV": 0.48, "growth_for_these_energies": {"chemical_potentials_from_elements_at_0_K_eV": {"Pr": -2.8, "In": 0.0}, "in_equilibrium_with": ["the phases into which the crystal would decompose, in its place", "elemental In", "solid InN from the Materials Project", "solid PrN from the Materials Project"]}, "unpaired_electrons_outside_4f_shells": {"+1": 1, "0": 0}}, "ground_state": {"method": "r²SCAN", "program": "our DFT code", "energy_above_hull_meV_per_atom": 8, "magnetic_order": "none"}, "notes_on_the_results": {"notes": ["Aligned by the mean electrostatic potential, HSE06's valence-band top lies 0.65 eV below r²SCAN's, and its conduction-band bottom 0.19 eV above r²SCAN's, whose gap is 2.38 eV with the supercell's settings. Unless it is said below, a deep level stays put while those edges move, so its depth changes by that edge's shift.", "At the level (+1/0) the hole is localised on a single N (one with 2 Mg, 1 P and 1 Pr neighbours), though it is at the point of spreading. Its energy is taken from the orbital that it empties, in the distorted cell with that orbital filled, since r²SCAN would spread it out, and moves with the valence-band top from r²SCAN to HSE06. In our tests holes that spread this far over their neighbours came out 0.2 to 0.3 eV too deep in a cell of the usual size.", "At a charge of 0, it has 4 N at 2.30 to 2.39 Å, where In had 4 N at 2.13 to 2.19 Å. At a charge of +1 the defect has the localised hole. 38% of its orbital is on one N, with 19% in all on two more N nearby. The first N's bond to P, of 1.64 Å, lengthens by 0.03 Å, its 2 bonds to Mg, of 2.07 Å, lengthen by between 0.06 and 0.12 Å, and its bond to Pr, of 2.39 Å, lengthens by 0.05 Å.", "By these energies the crystal can't form from N₂ at 1000 K and 1 bar (−1.03 eV for N), so, of the growths that its competing phases allow, the one that needs the least of that gas is taken, whether or not it is the best. These energies put the crystal 8 meV per atom above its competing phases of other formulas, which is within the functional's error, so it is taken as level with them, which narrows the chemical potentials' range or fixes them.", "These further numbers aren't settled. The distortion that traps the hole costs 0.59 eV, so that its light would peak at 2.53 eV.", "At a charge of +1 the hole is no deeper than so loose a carrier can come out too deep, so it may not be localised at all. The level (+1/0) lies so near the valence-band top that the charge +1 may not be stable. An electron that might trap itself beside it wasn't sought. Only the nearest neighbours are listed, so longer bonds may be left out. HSE06 often makes so wide a gap too narrow, by a few tenths of an eV or, in the widest, by over 2 eV, so levels may lie further from one edge or both than is given, and one just inside the true gap may be missed. The edges' error also passes into the formation energies of charged states, and of those with a shallow or localised carrier."]}, "run_times": {"this_property": ["Our DFT code, r²SCAN single point (16 atoms, 48 k-points): 7 s on 4 vCPUs (Intel Xeon 6975P-C).", "Our DFT code, HSE06 single point with band energies (16 atoms, 54 k-points, bands at 2 k-points): 54 s on 16 vCPUs (AMD EPYC).", "Our DFT code, r²SCAN single point with band energies (16 atoms, 108 k-points, bands at 4 k-points): 18 s on 4 vCPUs (AMD EPYC).", "Our DFT code, r²SCAN DFPT Γ-point phonons, permittivity and Born charges with their ground state (16 atoms, 96 k-points, further k-points of its own for the field's response): 52 s on 16 vCPUs (AMD EPYC).", "pydefect, finite-size charge corrections, 15 runs: 2 to 4 s each on 4 vCPUs (AMD EPYC), summing to 36 s.", "Its runs, timed or not, include those on the perfect crystal, and any on an element, but not those behind its hull of competing phases."]}}